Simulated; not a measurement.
{"title": "Hydrogen abstraction by a radical, on α-cristobalite SiO₂(101) with 4.9 single silanols per nm²: first AlMe₃ monomer binds at O–H and loses Me as CH₄; and in this step the radical H takes a hydrogen from the grafted group's Me", "sort": "hydrogen abstraction by a radical", "process": "Steps of this sort occur in a plasma's half-cycle of atomic layer deposition. These molecules and this surface are one of many combinations that were calculated for comparison, and need not be a working process.", "equation": "O–AlMe₂* + H → O–AlMe(CH₂)* + H₂", "notation": "A star marks what is bound to the surface. The atoms before a grafted atom count the surface's hydrogens that its ligands have taken, and it may be bonded to more. Me is methyl.", "surface": "α-cristobalite SiO₂(101) with 4.9 single silanols per nm², carrying the product of O–H* + AlMe₃ → O–AlMe₂* + CH₄. Its Al atom is bonded to one O and one OH of the face's own", "molecules": ["AlMe₃, trimethylaluminium (TMA)", "H, hydrogen atom"], "series": [{"series": "on several surfaces: first AlMe₃ monomer binds at X–H and loses Me as CH₄; and in this step the radical H takes a hydrogen from the grafted group's Me", "what_changes": "the surface", "here": "α-cristobalite SiO₂(101) with 4.9 single silanols per nm²"}, {"series": "on α-cristobalite SiO₂(101) with 4.9 single silanols per nm²: first MMe₃ binds at O–H and loses Me as CH₄; and in this step the radical H takes a hydrogen from the grafted group's Me", "what_changes": "the central atom M", "here": "Al"}, {"series": "on α-cristobalite SiO₂(101) with 4.9 single silanols per nm²: first AlL₃ binds at O–H and loses L as HL; and in this step the radical H takes a hydrogen from the grafted group's L", "what_changes": "the ligand L", "here": "Me"}, {"series": "on α-cristobalite SiO₂(101) with 4.9 single silanols per nm²: first a precursor of Al binds at O–H and loses Me as CH₄; and in this step the radical H takes a hydrogen from the grafted group's Me", "what_changes": "the rest of the precursor", "here": "AlMe₃ monomer"}, {"series": "on α-cristobalite SiO₂(101) with 4.9 single silanols per nm²: first AlMe₃ monomer binds at O–H and loses Me as CH₄; and in this step the radical R takes a hydrogen from the grafted group's Me", "what_changes": "the radical R", "here": "H"}], "method": {"slab": "The slab was cut from the bulk crystal, with two sheets of tetrahedra. Its lowest layers are held at the bulk's places, and their cut bonds are capped with H. Its top was annealed with the learned potential PET-MAD-S 1.6, and r²SCAN+rVV10 then chose among several forms. The cell has r²SCAN+rVV10's own lattice constants. For this record DFT relaxed all but the 40 held atoms of the slab's 120 (AlSi₃₂C₂H₂₁O₆₄), in a periodic cell of 12.86 by 12.86 Å at 99° (1.63 nm²) that is 25 Å high.", "dft": "Plane-wave PAW DFT in our DFT code, with a cutoff of 540 eV (around which the plane waves fade out), the Γ point alone, Gaussian smearing of 0.01 eV and a dipole correction. Each gas is one molecule in a box, at the same cutoff. Structures were converged on r²SCAN+rVV10's own forces, to 0.03 eV/Å unless a doubt says otherwise, by our optimiser, in which a learned potential only chooses the next point. Each energy is then a single point with a search for lower electronic states, magnetic ones included. The values in HSE06-D3(BJ), rev-vdW-DF2, RPBE and ωB97M-V are such single points on r²SCAN+rVV10's structures, and not those methods' own minima or saddles. RPBE has no dispersion term, so can put a state that dispersion binds, as it does a large adsorbed molecule, far too high.", "search": "The radical was set down by rule at the 2 most open sites, and the path was sought in DFT from there, with no wider search. Each saddle has a negative curvature in DFT, and was followed down on both sides. Another path, or another reaction altogether, may exist.", "zero_point_terms": "They are harmonic, from the vibrations of 6 atoms at and around the reacting bonds, with all the others held. Each is for r²SCAN+rVV10's own states, and needn't suit a method whose value is between others.", "warnings": "The optimiser's points go through the program's interface for dynamics, which can warn of a trajectory's energy whenever the search jumps to an unrelated structure. A real change of electronic state at a given structure shows against its single point, and is then listed as a doubt."}, "known_errors": ["This sort of step hasn't been checked against measurements. Where 17 of our saddles' energies from the gas were set against experiments, mostly for small molecules on silicon and metals, r²SCAN+rVV10 was off by 0.38 eV on average (70% of their mean size), and too low in 16. On the same structures the error was 0.30 eV (55%) in rev-vdW-DF2, 0.28 eV (51%) in RPBE.", "On our structures, mostly of non-metals, VASP's single points repeated 133 of r²SCAN+rVV10's barriers to 0.008 eV on average (1% of their mean size), and 159 reaction energies to 0.012 eV (1%). A finer k-mesh moved such values by under 0.01 eV on average (under 1%), and by 0.17 eV at most.", "Energies are electronic ones, extrapolated to no smearing, with no zero-point, thermal or entropy terms and no spin–orbit coupling. They hold for this slab and coverage, and the slab's size wasn't varied for this case."], "reacting_bonds": {"site_and_mechanism": "from a CH₃ bonded to one Al", "bonds_to_form": ["H121–H120"], "bonds_to_break": ["C117–H120"]}, "outcome": "One saddle was found on the path.", "values": [{"quantity": "barrier", "definition": "The energy of the saddle less that of the path's start. That minimum lies above the reactants apart in ωB97M-V, so there the rise from the gas is larger.", "eV": {"r²SCAN+rVV10": 0.19, "HSE06-D3(BJ)": 0.28, "rev-vdW-DF2": 0.14, "RPBE": 0.16, "ωB97M-V": 0.33}, "agreement": "The slab's 4 methods with dispersion span 0.19 eV, or 100% of r²SCAN+rVV10's value.", "zero_point_term_to_add_eV": {"r²SCAN+rVV10": -0.08}}, {"quantity": "saddle's energy from the gas", "definition": "The energy of the saddle less that of the reactants apart. It's negative where the saddle lies below the gas's level.", "eV": {"r²SCAN+rVV10": 0.1, "HSE06-D3(BJ)": 0.26, "rev-vdW-DF2": 0.03, "RPBE": 0.22, "ωB97M-V": 0.4}, "agreement": "The slab's 4 methods with dispersion agree on the sign, and span 0.37 eV. RPBE, without dispersion, has the same sign as r²SCAN+rVV10.", "zero_point_term_to_add_eV": {"r²SCAN+rVV10": -0.04}}, {"quantity": "reverse barrier", "definition": "The energy of the saddle less that of the path's end.", "eV": {"r²SCAN+rVV10": 0.44, "HSE06-D3(BJ)": 0.44, "rev-vdW-DF2": 0.38, "RPBE": 0.44, "ωB97M-V": 0.6}, "agreement": "The slab's 4 methods with dispersion span 0.22 eV, or 50% of r²SCAN+rVV10's value.", "zero_point_term_to_add_eV": {"r²SCAN+rVV10": -0.04}}, {"quantity": "largest rise", "definition": "Each method's own largest rise from one state to a later one, between the reactants and the products, among the states that it calculated. In r²SCAN+rVV10 it's from the path's start to the saddle.", "eV": {"r²SCAN+rVV10": 0.19, "HSE06-D3(BJ)": 0.28, "rev-vdW-DF2": 0.14, "RPBE": 0.22, "ωB97M-V": 0.4}, "agreement": "The slab's 4 methods with dispersion span 0.26 eV, or 137% of r²SCAN+rVV10's value.", "zero_point_term_to_add_eV": {"r²SCAN+rVV10": -0.08}}, {"quantity": "adsorption energy", "definition": "The energy of the path's start less that of the reactants apart. It's negative where the gas binds, before it reacts. That state is only where the aimed path led, and no other place was searched.", "eV": {"r²SCAN+rVV10": -0.09, "HSE06-D3(BJ)": -0.01, "rev-vdW-DF2": -0.11, "RPBE": 0.06, "ωB97M-V": 0.07}, "agreement": "The slab's 4 methods with dispersion disagree on the sign, and span 0.18 eV. RPBE, without dispersion, has the opposite sign to r²SCAN+rVV10.", "zero_point_term_to_add_eV": {"r²SCAN+rVV10": 0.03}}, {"quantity": "reaction energy", "definition": "The energy of the products apart less that of the reactants apart. It's negative where the step releases energy. The surface after was relaxed from this path's end, and may not be in its lowest form.", "eV": {"r²SCAN+rVV10": -0.27, "HSE06-D3(BJ)": -0.08, "rev-vdW-DF2": -0.29, "RPBE": -0.25, "ωB97M-V": -0.11}, "agreement": "The slab's 4 methods with dispersion agree on the sign, and span 0.21 eV, or 78% of r²SCAN+rVV10's value. RPBE, without dispersion, has the same sign as r²SCAN+rVV10.", "zero_point_term_to_add_eV": {"r²SCAN+rVV10": -0.08}}, {"quantity": "reaction energy before anything leaves", "definition": "The energy of the path's end less that of the reactants apart.", "eV": {"r²SCAN+rVV10": -0.34, "HSE06-D3(BJ)": -0.17, "rev-vdW-DF2": -0.35, "RPBE": -0.22, "ωB97M-V": -0.2}, "agreement": "The slab's 4 methods with dispersion agree on the sign, and span 0.18 eV, or 53% of r²SCAN+rVV10's value. RPBE, without dispersion, has the same sign as r²SCAN+rVV10.", "zero_point_term_to_add_eV": {"r²SCAN+rVV10": 0.0}}, {"quantity": "desorption energy of what leaves", "definition": "The energy of the products apart less that of the path's end. It includes the surface's relaxation afterwards, and no barrier to it was searched for.", "eV": {"r²SCAN+rVV10": 0.07, "HSE06-D3(BJ)": 0.09, "rev-vdW-DF2": 0.06, "RPBE": -0.03, "ωB97M-V": 0.08}, "agreement": "The slab's 4 methods with dispersion agree on the sign, and span 0.03 eV.", "zero_point_term_to_add_eV": {"r²SCAN+rVV10": -0.08}}], "rate_constants": {"about": "log₁₀ of rates in s⁻¹ over one saddle at one site, by harmonic transition-state theory. Each takes its method's energies, and r²SCAN+rVV10's quantum vibrations of the atoms that the zero-point terms cover, with those under 50 cm⁻¹ raised to that. The spread is that of the methods with dispersion. It isn't the whole error, since tunnelling, other paths, anharmonic motion and the other atoms' entropy are left out. None is given where a barrier is too low for the theory, or from a molecule that the method binds by under 3kT. They haven't been checked against measurements, and aren't rates of growth or etching.", "tables": [{"of": "From the gas over the saddle. It's for a free site and an ideal gas at 1 Torr, and holds while adsorbed molecules mostly desorb again. None is given where they would mostly fill the site.", "rates": [{"celsius": 100, "log10_per_second": {"r²SCAN+rVV10": 4.8, "HSE06-D3(BJ)": 2.5, "rev-vdW-DF2": 5.6, "RPBE": 3.1, "ωB97M-V": 0.7}, "spread_in_decades": 4.9}, {"celsius": 200, "log10_per_second": {"r²SCAN+rVV10": 4.8, "HSE06-D3(BJ)": 3.1, "rev-vdW-DF2": 5.5, "RPBE": 3.6, "ωB97M-V": 1.6}, "spread_in_decades": 3.9}, {"celsius": 300, "log10_per_second": {"r²SCAN+rVV10": 4.9, "HSE06-D3(BJ)": 3.4, "rev-vdW-DF2": 5.5, "RPBE": 3.9, "ωB97M-V": 2.3}, "spread_in_decades": 3.2}, {"celsius": 400, "log10_per_second": {"r²SCAN+rVV10": 5.0, "HSE06-D3(BJ)": 3.7, "rev-vdW-DF2": 5.4, "RPBE": 4.1, "ωB97M-V": 2.7}, "spread_in_decades": 2.7}]}]}, "notes": ["A separate search over sites and conformers found no product of this equation alone that lies more than 0.05 eV below this path's."], "states": {"about": "All of these are r²SCAN+rVV10's, unless a key names another method. An atom's number is its place in the cell, and a bonded neighbour is any atom within about 1.3 times the sum of the covalent radii, which at a saddle can be a mere contact. Energies count from the surface before the step, with any arriving gas far away. An imaginary wavenumber is from DFT's curvature along a direction that the optimiser's model gave, so its size is a lower limit. Stiff vibrations are the harmonic ones above 1300 cm⁻¹, of the atoms around the reacting bonds alone. Atoms' moments are Hirshfeld's. A slab's gap and edges are those of the whole thin slab at its k-points, surface states and underside included, so they aren't the material's own. Where a molecule has no bound empty level, its LUMO is a state of its box. The dipole is the whole cell's, and is positive where its positive end is on top.", "in_order": [{"state": "the surface before the step", "is": "a minimum", "lengths_Å": {"C117–H120": 1.1}, "stiff_vibrations_per_cm": [1459, 1464, 2990, 3060, 3072], "bonded_neighbours_Å": {"C117": "H118 1.09, H120 1.10, H119 1.10, Al112 1.96", "H120": "C117 1.10"}, "bader_charges_e": {"C117": -0.71, "H120": -0.03}, "gap_eV": {"r²SCAN+rVV10": 5.1, "HSE06-D3(BJ)": 5.94}, "band_edges_from_the_vacuum_eV": {"r²SCAN+rVV10": {"highest_filled": -6.66, "lowest_empty": -1.56}, "HSE06-D3(BJ)": {"highest_filled": -7.3, "lowest_empty": -1.36}}, "dipole_e_Å": -0.07}, {"state": "the arriving gas", "is": "an atom of H", "bonded_neighbours_Å": {"H121": "none"}, "bader_charges_e": {"H121": 0.0}, "moments_muB": {"molecule": 1.0, "H121": 1.0}}, {"state": "the path's start", "is": "a minimum", "energy_eV": -0.09, "lengths_Å": {"H121–H120": 2.39, "C117–H120": 1.1}, "stiff_vibrations_per_cm": [1442, 1455, 2987, 3053, 3081], "bonded_neighbours_Å": {"C117": "H118 1.09, H120 1.10, H119 1.10, Al112 1.97", "H120": "C117 1.10", "H121": "none"}, "bader_charges_e": {"C117": -0.71, "H120": -0.03, "H121": -0.01}, "moments_muB": {"cell": 1.0, "H121": 0.8}, "gap_eV": {"r²SCAN+rVV10": 2.85, "HSE06-D3(BJ)": 4.27}, "dipole_e_Å": -0.05}, {"state": "the saddle", "is": "a saddle", "energy_eV": 0.1, "lengths_Å": {"H121–H120": 0.94, "C117–H120": 1.35}, "angles_deg": {"C117–H120–H121": 171}, "imaginary_wavenumber_per_cm": 991, "stiff_vibrations_per_cm": [1379, 1627, 3050, 3118], "bonded_neighbours_Å": {"C117": "H118 1.09, H119 1.09, H120 1.35, Al112 1.96", "H120": "H121 0.94, C117 1.35", "H121": "H120 0.94"}, "bader_charges_e": {"C117": -0.78, "H120": 0.08, "H121": -0.12}, "moments_muB": {"cell": 1.0, "C117": 0.42, "H121": 0.36}, "gap_eV": {"r²SCAN+rVV10": 2.43, "HSE06-D3(BJ)": 3.13}, "dipole_e_Å": -0.07}, {"state": "the path's end", "is": "a minimum", "energy_eV": -0.34, "lengths_Å": {"H121–H120": 0.75, "C117–H120": 3.59}, "stiff_vibrations_per_cm": [1385, 3063, 3136, 4365], "bonded_neighbours_Å": {"C117": "H118 1.09, H119 1.09, Al112 1.95", "H120": "H121 0.75", "H121": "H120 0.75"}, "bader_charges_e": {"C117": -0.79, "H120": -0.03, "H121": 0.03}, "moments_muB": {"cell": 1.0, "C117": 0.72}, "gap_eV": {"r²SCAN+rVV10": 3.03, "HSE06-D3(BJ)": 3.76}, "dipole_e_Å": -0.04}, {"state": "the surface after the step", "is": "a minimum", "stiff_vibrations_per_cm": [1384, 3063, 3135], "bonded_neighbours_Å": {"C117": "H118 1.09, H119 1.09, Al112 1.95"}, "bader_charges_e": {"C117": -0.79}, "moments_muB": {"cell": 1.0, "C117": 0.72}, "gap_eV": {"r²SCAN+rVV10": 3.02, "HSE06-D3(BJ)": 3.75}, "band_edges_from_the_vacuum_eV": {"r²SCAN+rVV10": {"highest_filled": -6.2, "lowest_empty": -3.18}, "HSE06-D3(BJ)": {"highest_filled": -6.69, "lowest_empty": -2.94}}, "dipole_e_Å": -0.07}, {"state": "the leaving gas", "is": "a molecule of H₂", "lengths_Å": {"H121–H120": 0.74}, "stiff_vibrations_per_cm": [4429], "bonded_neighbours_Å": {"H120": "H121 0.74", "H121": "H120 0.74"}, "bader_charges_e": {"H120": 0.0, "H121": 0.0}, "homo_lumo_gap_eV": {"r²SCAN+rVV10": 10.91, "HSE06-D3(BJ)": 11.49}}]}, "structures": {"about": "Positions in Å of the reacting groups and the atoms that hold them, with the vacuum along +z. The slab is periodic in its plane, so two bonded atoms may be printed a cell apart. The minima and saddles are r²SCAN+rVV10's.", "the path's start": "Al112 2.89 11.38 15.03; C117 3.09 9.69 16.01; H118 2.49 9.65 16.92; H119 2.74 8.86 15.37; H120 4.13 9.49 16.31; H121 3.94 7.12 16.02", "the saddle": "Al112 2.88 11.42 15.03; C117 3.01 9.78 16.10; H118 2.76 9.81 17.16; H119 2.62 8.85 15.68; H120 4.32 9.46 16.21; H121 5.18 9.10 16.35", "the path's end": "Al112 2.89 11.32 15.03; C117 3.13 9.59 15.90; H118 3.87 9.36 16.67; H119 2.43 8.77 15.79; H120 6.63 10.41 15.92; H121 6.94 9.88 15.51"}, "run_times": ["search for the lowest product with the learned potential PET-MAD and D3(BJ), 2 runs (121 to 125 atoms): 350 to 386 s each on 16 vCPUs (AMD EPYC, Intel Xeon).", "first guesses at the step's saddles with the learned potential PET-MAD and D3(BJ) (125 atoms): 370 s on 16 vCPUs (AMD EPYC).", "relaxations with a learned potential, and not DFT (120 atoms): 54 s on one shared H100.", "checks of the proposed structures with the learned potential PET-MAD and D3(BJ) (125 atoms): 38 s on 8 vCPUs (Intel Xeon).", "r²SCAN+rVV10 relaxation in our DFT code, with the learned potential PET-MAD choosing the steps, 11 runs (112 to 120 atoms): 32 to 166 s each on 16 vCPUs (AMD EPYC).", "r²SCAN+rVV10 single point in our DFT code, with a search for lower electronic states, 14 runs (112 to 121 atoms): 43 to 155 s each on 16 vCPUs (AMD EPYC, AMD EPYC 9755).", "r²SCAN+rVV10 relaxation of a molecule in our DFT code, with the learned potential PET-MAD choosing the steps, 3 runs (1 to 13 atoms): 14 to 27 s each on 8 vCPUs (AMD EPYC).", "r²SCAN+rVV10 single point of a molecule in our DFT code, with a search for lower electronic states, 3 runs (1 to 13 atoms): 16 to 34 s each on 8 vCPUs (AMD EPYC).", "r²SCAN+rVV10 search for saddles and their ends in our DFT code, with the learned potential PET-MAD choosing the steps (121 atoms): 1,363 s on 16 vCPUs (AMD EPYC).", "rev-vdW-DF2 single point of a molecule in our DFT code, with a search for lower electronic states, 2 runs (1 to 2 atoms): 16 to 17 s each on 8 vCPUs (AMD EPYC).", "RPBE single point of a molecule in our DFT code, with a search for lower electronic states, 2 runs (1 to 2 atoms): 9 to 10 s each on 8 vCPUs (AMD EPYC).", "HSE06-D3(BJ) single point of a molecule in our DFT code, with a search for lower electronic states, 2 runs (1 to 2 atoms): 9 to 12 s each on 8 vCPUs (AMD EPYC).", "ωB97M-V single point of a molecule in our DFT code, with a search for lower electronic states, 2 runs (1 to 2 atoms): 31 to 44 s each on 8 vCPUs (AMD EPYC).", "rev-vdW-DF2 single point in our DFT code, with a search for lower electronic states (120 atoms): 40 s on 16 vCPUs (AMD EPYC).", "RPBE single point in our DFT code, with a search for lower electronic states (120 atoms): 26 s on 16 vCPUs (AMD EPYC).", "HSE06-D3(BJ) single point in our DFT code, with a search for lower electronic states (120 atoms): 15 s on one H200.", "ωB97M-V single point in our DFT code, with a search for lower electronic states (120 atoms): 28 s on one H200.", "rev-vdW-DF2 single points on 4 structures in our DFT code, with a search for lower electronic states (121 atoms): 295 s on 16 vCPUs (AMD EPYC).", "RPBE single points on 4 structures in our DFT code, with a search for lower electronic states (121 atoms): 152 s on 16 vCPUs (AMD EPYC).", "HSE06-D3(BJ) single points on 4 structures in our DFT code, with a search for lower electronic states (121 atoms): 55 s on one H200.", "ωB97M-V single points on 4 structures in our DFT code, with a search for lower electronic states (121 atoms): 118 s on one H200.", "r²SCAN+rVV10 force constants by finite differences in our DFT code, 5 runs (119 to 121 atoms): 225 to 566 s each on 16 vCPUs (AMD EPYC).", "r²SCAN+rVV10 force constants by finite differences in our DFT code, 2 runs (1 to 2 atoms): 31 to 34 s each on 8 vCPUs (AMD EPYC)."]}